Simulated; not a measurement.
{"formula": "AsSe2", "space_group": "C2", "property": "Seebeck coefficient against doping and temperature", "of": {"carriers": "electrons"}, "method": {"name": "Boltzmann equation at a constant relaxation time, on HSE06's bands with spin–orbit coupling, as our own script fitted them to its levels and r²SCAN's", "program": "The DFT code and BoltzTraP2 26.3.1", "known_error": "In our only tests with gaps over 1 eV in r²SCAN, on three oxides and TiCoSb, whose gaps reach 2.2 eV, it fell short of all 14 measured coefficients, typically by a third. Our checks add no k-points between the lines that a note describes, so a value can occasionally be off by several times what they show, above all where many bands cross near an edge, as in a supercell."}, "notes": ["Each mass is that of one parabolic band with as many electrons and the same conductivity or Seebeck coefficient.", "The values without an axis are for grains of all orientations side by side. In so low a symmetry the axes are the conductivity's principal ones, which are found anew at each doping and temperature.", "While one sign of carrier conducts, the coefficient depends on how the relaxation time changes with energy, and not on its length. The second set of values has scattering in proportion to the density of states, which in doped crystals missed measurements by more, nearly always falling short, and sometimes had the wrong sign.", "The highest power factor is sought among the dopings of 10¹⁷ to 10²¹ per cm³ that give the coefficient the carriers' own sign, and leave the Fermi level within 0.5 eV of the gap.", "Doping only moves the Fermi level in the static crystal's bands, which is crude at 10²¹ per cm³. Phonon drag and polarons are left out, and whether the crystal can be so doped or so heated isn't calculated.", "The remaining notes are on the crystal's structure and ground state.", "The gap in r²SCAN+rVV10 is typically 20 to 30% too narrow, by our tests."], "structure": {"cell": {"a": 15.449, "b": 4.167, "c": 11.925, "beta": 124.1}, "sites": [["As", "4c", 0.1322, 0, 0.4403], ["As", "4c", 0.1841, 0.9133, 0.059], ["Se", "4c", 0.0333, 0.2789, 0.932], ["Se", "4c", 0.0916, 0.3678, 0.5662], ["Se", "4c", 0.168, 0.7924, 0.8515], ["Se", "4c", 0.2039, 0.3793, 0.3512]], "relaxed_in": "r²SCAN+rVV10", "starting_structure": "a calculated one from the Alexandria database"}, "values": {"net_doping_per_cm3": [1e+18, 1e+19, 1e+20, 1e+21], "seebeck_coefficient_microvolt_per_K": {"300 K": [-563, -366, -178, -58], "600 K": [-654, -456, -262, -101], "900 K": [-705, -507, -311, -130]}, "seebeck_coefficient_with_scattering_by_density_of_states_microvolt_per_K": {"300 K": [-518, -322, -146, -2], "600 K": [-602, -405, -211, -44], "900 K": [-650, -451, -255, -79]}, "seebeck_coefficient_by_axis_microvolt_per_K": {"best conducting": {"300 K": [-565, -368, -177, -64], "600 K": [-651, -453, -260, -107], "900 K": [-707, -509, -314, -134]}, "second": {"300 K": [-562, -365, -177, -44], "600 K": [-652, -454, -258, -83], "900 K": [-693, -495, -298, -112]}, "third": {"300 K": [-561, -364, -181, -63], "600 K": [-663, -465, -272, -111], "900 K": [-718, -520, -324, -143]}}, "conductivity_over_relaxation_time_1e18_per_ohm_m_s": {"300 K": [0.035, 0.35, 3.4, 29], "600 K": [0.032, 0.32, 3.1, 27], "900 K": [0.028, 0.28, 2.8, 24]}, "conductivity_over_relaxation_time_by_axis_1e18_per_ohm_m_s": {"best conducting": {"300 K": [0.048, 0.48, 4.7, 41], "600 K": [0.043, 0.43, 4.2, 38], "900 K": [0.038, 0.38, 3.8, 34]}, "second": {"300 K": [0.035, 0.35, 3.4, 26], "600 K": [0.032, 0.32, 3.1, 24], "900 K": [0.027, 0.27, 2.6, 21]}, "third": {"300 K": [0.022, 0.22, 2.1, 21], "600 K": [0.021, 0.2, 2.0, 19], "900 K": [0.019, 0.19, 1.9, 18]}}, "undoped_seebeck_coefficient_microvolt_per_K": {"900 K": 242}, "undoped_seebeck_coefficient_with_scattering_by_density_of_states_microvolt_per_K": {"900 K": 455}, "undoped_seebeck_coefficient_by_axis_microvolt_per_K": {"best conducting": {"900 K": 289}, "second": {"900 K": 613}, "third": {"900 K": -970}}, "undoped_conductivity_over_relaxation_time_1e18_per_ohm_m_s": {"900 K": 0.00029}, "undoped_conductivity_over_relaxation_time_by_axis_1e18_per_ohm_m_s": {"best conducting": {"900 K": 0.00041}, "second": {"900 K": 0.00035}, "third": {"900 K": 0.00012}}, "undoped_carriers_of_each_sign_per_cm3": {"900 K": 4000000000000000.0}, "fermi_level_above_the_conduction_band_bottom_eV": {"300 K": [-0.1, -0.04, 0.03, 0.19], "600 K": [-0.27, -0.15, -0.02, 0.17], "900 K": [-0.45, -0.27, -0.09, 0.15]}, "conductivity_mass_in_electron_masses": {"300 K": [0.8, 0.8, 0.83, 0.96], "600 K": [0.89, 0.89, 0.91, 1.1], "900 K": [1.0, 1.0, 1.0, 1.2]}, "seebeck_mass_in_electron_masses": {"300 K": [1.7, 1.7, 1.7, 2.0], "600 K": [1.7, 1.7, 1.7, 1.8], "900 K": [1.7, 1.7, 1.7, 1.7]}, "highest_power_factor_over_relaxation_time_1e10_W_per_m_K2_s": {"300 K": 11, "600 K": 29, "900 K": 43}, "doping_at_that_power_factor_per_cm3": {"300 K": 1e+20, "600 K": 5e+20, "900 K": 6e+20}, "seebeck_coefficient_at_that_power_factor_microvolt_per_K": {"300 K": -152, "600 K": -140, "900 K": -167}, "gap_of_these_bands_eV": 1.72}, "ground_state": {"method": "r²SCAN+rVV10", "program": "dft", "energy_above_hull_meV_per_atom": 15, "magnetic_order": "none"}, "notes_on_the_results": {"notes": ["The bands are r²SCAN's, corrected by a fit to HSE06's own levels at 41 k-points. Near the edges the fit misses a point that is left out of it by about 7 meV, on average.", "The bands have a gap of 1.72 eV, against a gap of 1.28 eV in r²SCAN with spin–orbit coupling.", "Within 0.3 eV of their bottom, the conduction bands have minima at a point near k = (0.8, 0.18, −0.45) (4 valleys, in one spin–orbit branch), at the zone-boundary point k = (1, 0, −0.5) (one valley), at a point near k = (0.83, 0.19, −0.45) (4 valleys, in one spin–orbit branch, 0.02 eV higher), at a point near k = (0.99, 0.2, −0.48) (2 valleys, 0.14 eV higher) and further off at other points. Here k is in the reciprocal axes of the conventional cell. Valleys with a barrier of under 15 meV between them count as one. Where the coupling parts the spins, a valley that is named for a point may lie beside it. Where two bands cross, the interpolation can make the crossing look like a valley.", "The sums count the calculated bands' states within 1.2 eV of the band edges, with BoltzTraP2's limit on the Fermi function's argument (fd._FD_XMAX) set to 60. For the second set, our script finds the mean squared velocity at each energy in bins of 0.005 meV, on up to eight randomly shifted k-meshes.", "BoltzTraP2 interpolated the bands from 976 k-points that symmetry leaves distinct, and misses further points near the edges by about 1 meV. The crystal's lattice planes lie up to 9.9 Å apart, so each k-point near a band edge was put on a line of 12 across the zone, at right angles to those planes. As a check, the sums were repeated with lines of half as many, and with a Fourier series that is smoother from one line to the next, each time with other random shifts. That changes the given tables of Seebeck coefficients and conductivities by 1% or less, with a coefficient's size taken as at least 86 μV/K and at most 500.", "The undoped values hang on the gap, and the coefficient above all on the assumption that electrons and holes have the same relaxation time. At 900 K they hold only for a perfect crystal, since a real one's defects can outnumber so few carriers. At 300 and 600 K so few carriers cross the gap that they aren't given."]}, "run_times": {"this_property": ["r²SCAN single point, 2 runs (12 atoms): 17 s (36 k-points) and 41 s (120 k-points) on 4 vCPUs (AMD EPYC).", "r²SCAN single point with band energies (12 atoms, 36 k-points, bands at 84 k-points): 17 s on 16 vCPUs (AMD EPYC).", "r²SCAN single point with band energies, 3 runs (12 atoms, 36 k-points): from 14 s (bands at 15 k-points) to 24 s (bands at 36 k-points) on 4 vCPUs (AMD EPYC), summing to 53 s.", "r²SCAN+SOC single point with band energies, 19 runs (12 atoms, 36 k-points): from 19 s (bands at 8 k-points) to 1.8 min (bands at 61 k-points) on 16 vCPUs, summing to 22 min.", "Gaussian-process model of a hybrid's correction to the bands, 3 runs: 4 to 6 s each on 4 vCPUs (AMD EPYC), summing to 15 s.", "HSE06+SOC single point with band energies, 5 runs (12 atoms, 24 k-points, bands at 6 k-points, light settings): 2.7 to 4.1 min each on 32 vCPUs, summing to 18 min.", "BoltzTraP2, band interpolation and Boltzmann transport, 3 runs (12 atoms, 22 bands): from 36 s to 58 s (both of those: 976 irreducible k-points) on 4 vCPUs (Intel Xeon), summing to 2.4 min.", "BoltzTraP2, band interpolation and search for valleys (12 atoms, 22 bands, 466 irreducible k-points): 12 s on 4 vCPUs (Intel Xeon).", "Together these used 16 vCPU-hours."]}}